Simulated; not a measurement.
{"formula": "Cs2Li2PuTe4", "space_group": "C2/m", "property": "altermagnetism and spin splitting", "method": {"name": "r²SCAN+rVV10", "program": "dft", "known_error": "Its classing of a given order agreed with a second analysis for all 137 antiferromagnets in our tests, so it is as sure as the calculated order and structure."}, "notes": ["These values belong to the calculated collinear order, which may well not be the real one, and another order would have others.", "The values leave out spin–orbit coupling.", "The remaining notes are on the crystal's structure and ground state.", "A partly filled 5f shell has several states in r²SCAN, and a calculation can end in one that is up to 0.1 eV per atom above the lowest, with another gap and another ranking of the magnetic orders.", "The moments on plutonium are the spins alone, without the orbital moment, which opposes the spin and is usually as large or larger. The real moments on plutonium, and their order, may be quite different, or they may vanish. With five 5f electrons plutonium's real moment is about 1 μB at most, and with six it is zero, so a larger spin here doesn't mean a larger real moment.", "r²SCAN+rVV10 can choose the wrong magnetic order, or give one to a crystal that really has none."], "caution": "The crystal's structure or ground state is in some doubt; see the notes after the results.", "structure": {"cell": {"a": 16.695, "b": 4.625, "c": 8.696, "beta": 108.82}, "sites": [["Cs", "4i", 0.1366, 0, 0.5643], ["Li", "4i", 0.32, 0, 0.0152], ["Pu", "2a", 0, 0, 0], ["Te", "4i", 0.1918, 0, 0.1642], ["Te", "4i", 0.4848, 0, 0.2265]], "relaxed_in": "r²SCAN+rVV10", "starting_structure": "a calculated one from the Alexandria database"}, "values": {"is_altermagnet": false, "largest_spin_moment_within_a_sphere_μB": 4.57}, "ground_state": {"method": "r²SCAN+rVV10", "program": "dft", "energy_above_hull_meV_per_atom": 6, "magnetic_order": "antiferromagnetic"}, "notes_on_the_results": {"notes": ["In the calculated order, spins are opposed in all of the Pu–Pu pairs at 4.62 Å. The real crystal's pattern can be another.", "It isn't an altermagnet, since a translation takes one spin's atoms to the other's, which makes the two spins' bands the same at every k-point. None of the orders that were searched is one.", "The remaining notes are on the crystal's structure and ground state.", "In r²SCAN+rVV10, a gap as narrow as this crystal's is often half the real one, or less."]}}